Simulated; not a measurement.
{"series": "Ions by the loss of OH from BClₙ(OH), in the gas", "what_changes": "the number of Cl ligands, n", "about": "These values are gathered from the members' own records, and the series may have further members that aren't given here. A pair of members is compared in the methods that have both. The methods disagree on it if two put it in opposite orders, each by more than any stated margin, and it's otherwise too close to tell if one is within that margin. Signs are counted likewise. A percentage is null where the mean size is within the margin. Agreement between methods doesn't show that they're right.", "quantities": [{"quantity": "the threshold at 0 K of dissociative attachment, with the electron on what is lost, in eV", "methods_and_checks": ["A threshold is the least energy that an electron has to bring for the parts at rest, with no barrier or resonance calculated, and a negative one means that the step gives out energy. Single points in PySCF, in a triple-zeta basis with diffuse functions (quadruple zeta for CCSD(T)), on ωB97X-D3(BJ) structures, with a shared spin–orbit shift and, unless the value is vertical, zero-point energy. A member may never have been made. Each ion has the lowest form that any start reached. Other isomers weren't searched for, and may lie lower. Thresholds of attachment aren't checked against measurements."], "members": [{"member": "e⁻ + B(OH) → B + OH⁻", "ωB97M-V": 5.14, "PBE0-D3(BJ)": 5.09, "r²SCAN-D4": 5.02, "B2GP-PLYP-D3(BJ)": 4.94, "CCSD(T)": 4.9}, {"member": "e⁻ + BCl(OH) → BCl + OH⁻", "ωB97M-V": 2.82, "PBE0-D3(BJ)": 3.25, "r²SCAN-D4": 3.31, "B2GP-PLYP-D3(BJ)": 2.96, "CCSD(T)": 2.7}, {"member": "e⁻ + BCl2(OH) → BCl2 + OH⁻", "ωB97M-V": 4.66, "PBE0-D3(BJ)": 4.55, "r²SCAN-D4": 4.42, "B2GP-PLYP-D3(BJ)": 4.5, "CCSD(T)": 4.52}], "agreement": {"margin": 0.05, "all methods": {"on_each_member's_sign": {"agree": 3, "disagree": 0}, "on_each_pair's_order": {"agree": 3, "disagree": 0}}, "PBE0-D3(BJ) against ωB97M-V": {"on_each_member's_sign": {"agree": 3, "disagree": 0}, "on_each_pair's_order": {"agree": 3, "disagree": 0}, "mean_difference": 0.09, "mean_absolute_difference_as_percent_of_the_mean_size": 4.7, "mean_absolute_difference_in_changes_between_members_as_percent_of_their_mean_size": 23.3}, "r²SCAN-D4 against ωB97M-V": {"on_each_member's_sign": {"agree": 3, "disagree": 0}, "on_each_pair's_order": {"agree": 3, "disagree": 0}, "mean_difference": 0.0433, "mean_absolute_difference_as_percent_of_the_mean_size": 6.7, "mean_absolute_difference_in_changes_between_members_as_percent_of_their_mean_size": 31.5}, "B2GP-PLYP-D3(BJ) against ωB97M-V": {"on_each_member's_sign": {"agree": 3, "disagree": 0}, "on_each_pair's_order": {"agree": 3, "disagree": 0}, "mean_difference": -0.0733, "mean_absolute_difference_as_percent_of_the_mean_size": 4.0, "mean_absolute_difference_in_changes_between_members_as_percent_of_their_mean_size": 14.7}, "CCSD(T) against ωB97M-V": {"on_each_member's_sign": {"agree": 3, "disagree": 0}, "on_each_pair's_order": {"agree": 3, "disagree": 0}, "mean_difference": -0.167, "mean_absolute_difference_as_percent_of_the_mean_size": 4.0, "mean_absolute_difference_in_changes_between_members_as_percent_of_their_mean_size": 5.2}}}, {"quantity": "the threshold at 0 K of dissociative ionisation, in eV", "methods_and_checks": ["A threshold is the least energy that an electron has to bring for the parts at rest, with no barrier or resonance calculated, and a negative one means that the step gives out energy. Single points in PySCF, in a triple-zeta basis with diffuse functions (quadruple zeta for CCSD(T)), on ωB97X-D3(BJ) structures, with a shared spin–orbit shift and, unless the value is vertical, zero-point energy. A member may never have been made. Each ion has the lowest form that any start reached. Other isomers weren't searched for, and may lie lower. The check that follows covers only the members that are marked as within it. On 16 measured thresholds of dissociative ionisation (of halomethanes, three hydrides and three carbonyls), ωB97M-V is off by a mean of 0.25 eV (2.1%), which passes the limit of 3% that was set beforehand, as do its trends."], "members": [{"member": "e⁻ + B(OH) → B⁺ + OH + 2 e⁻", "ωB97M-V": 15.09, "PBE0-D3(BJ)": 15.31, "r²SCAN-D4": 15.4, "B2GP-PLYP-D3(BJ)": 15.14, "CCSD(T)": 14.91}, {"member": "e⁻ + BCl(OH) → BCl⁺ + OH + 2 e⁻", "ωB97M-V": 14.46, "PBE0-D3(BJ)": 14.53, "r²SCAN-D4": 14.47, "B2GP-PLYP-D3(BJ)": 14.44, "CCSD(T)": 14.47}, {"member": "e⁻ + BCl2(OH) → BCl2⁺ + OH + 2 e⁻", "ωB97M-V": 13.57, "PBE0-D3(BJ)": 13.57, "r²SCAN-D4": 13.51, "B2GP-PLYP-D3(BJ)": 13.54, "CCSD(T)": 13.64}], "agreement": {"margin": 0.05, "all methods": {"on_each_member's_sign": {"agree": 3, "disagree": 0}, "on_each_pair's_order": {"agree": 3, "disagree": 0}}, "PBE0-D3(BJ) against ωB97M-V": {"on_each_member's_sign": {"agree": 3, "disagree": 0}, "on_each_pair's_order": {"agree": 3, "disagree": 0}, "mean_difference": 0.0967, "mean_absolute_difference_as_percent_of_the_mean_size": 0.7, "mean_absolute_difference_in_changes_between_members_as_percent_of_their_mean_size": 14.5}, "r²SCAN-D4 against ωB97M-V": {"on_each_member's_sign": {"agree": 3, "disagree": 0}, "on_each_pair's_order": {"agree": 3, "disagree": 0}, "mean_difference": 0.0867, "mean_absolute_difference_as_percent_of_the_mean_size": 0.9, "mean_absolute_difference_in_changes_between_members_as_percent_of_their_mean_size": 24.3}, "B2GP-PLYP-D3(BJ) against ωB97M-V": {"on_each_member's_sign": {"agree": 3, "disagree": 0}, "on_each_pair's_order": {"agree": 3, "disagree": 0}, "mean_difference": 0.0, "mean_absolute_difference_as_percent_of_the_mean_size": 0.2, "mean_absolute_difference_in_changes_between_members_as_percent_of_their_mean_size": 5.3}, "CCSD(T) against ωB97M-V": {"on_each_member's_sign": {"agree": 3, "disagree": 0}, "on_each_pair's_order": {"agree": 3, "disagree": 0}, "mean_difference": -0.0333, "mean_absolute_difference_as_percent_of_the_mean_size": 0.6, "mean_absolute_difference_in_changes_between_members_as_percent_of_their_mean_size": 16.4}}}, {"quantity": "the threshold at 0 K of dissociative attachment, with the electron on what remains, in eV", "methods_and_checks": ["A threshold is the least energy that an electron has to bring for the parts at rest, with no barrier or resonance calculated, and a negative one means that the step gives out energy. Single points in PySCF, in a triple-zeta basis with diffuse functions (quadruple zeta for CCSD(T)), on ωB97X-D3(BJ) structures, with a shared spin–orbit shift and, unless the value is vertical, zero-point energy. A member may never have been made. Each ion has the lowest form that any start reached. Other isomers weren't searched for, and may lie lower. Thresholds of attachment aren't checked against measurements."], "members": [{"member": "e⁻ + B(OH) → B⁻ + OH", "ωB97M-V": 6.52, "PBE0-D3(BJ)": 6.2, "r²SCAN-D4": 6.06, "B2GP-PLYP-D3(BJ)": 6.45, "CCSD(T)": 6.43}, {"member": "e⁻ + BCl(OH) → BCl⁻ + OH", "ωB97M-V": 4.65, "PBE0-D3(BJ)": 4.71, "r²SCAN-D4": 4.72, "B2GP-PLYP-D3(BJ)": 4.77, "CCSD(T)": 4.6}, {"member": "e⁻ + BCl2(OH) → BCl2⁻ + OH", "ωB97M-V": 4.94, "PBE0-D3(BJ)": 4.96, "r²SCAN-D4": 4.94, "B2GP-PLYP-D3(BJ)": 5.01, "CCSD(T)": 4.86}], "agreement": {"margin": 0.05, "all methods": {"on_each_member's_sign": {"agree": 3, "disagree": 0}, "on_each_pair's_order": {"agree": 3, "disagree": 0}}, "PBE0-D3(BJ) against ωB97M-V": {"on_each_member's_sign": {"agree": 3, "disagree": 0}, "on_each_pair's_order": {"agree": 3, "disagree": 0}, "mean_difference": -0.08, "mean_absolute_difference_as_percent_of_the_mean_size": 2.5, "mean_absolute_difference_in_changes_between_members_as_percent_of_their_mean_size": 20.3}, "r²SCAN-D4 against ωB97M-V": {"on_each_member's_sign": {"agree": 3, "disagree": 0}, "on_each_pair's_order": {"agree": 3, "disagree": 0}, "mean_difference": -0.13, "mean_absolute_difference_as_percent_of_the_mean_size": 3.3, "mean_absolute_difference_in_changes_between_members_as_percent_of_their_mean_size": 28.3}, "B2GP-PLYP-D3(BJ) against ωB97M-V": {"on_each_member's_sign": {"agree": 3, "disagree": 0}, "on_each_pair's_order": {"agree": 3, "disagree": 0}, "mean_difference": 0.04, "mean_absolute_difference_as_percent_of_the_mean_size": 1.6, "mean_absolute_difference_in_changes_between_members_as_percent_of_their_mean_size": 10.2}, "CCSD(T) against ωB97M-V": {"on_each_member's_sign": {"agree": 3, "disagree": 0}, "on_each_pair's_order": {"agree": 3, "disagree": 0}, "mean_difference": -0.0733, "mean_absolute_difference_as_percent_of_the_mean_size": 1.4, "mean_absolute_difference_in_changes_between_members_as_percent_of_their_mean_size": 2.1}}}]}